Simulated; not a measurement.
{"formula": "HgZnSe2", "space_group": "Pna2_1", "property": "point defect", "of": {"defect": "N on Se's site", "site": ["Se", "4a", 0.0678, 0.6113, 0.6452]}, "method": {"name": "HSE06 supercell at one k-point, with the atoms held where r²SCAN+rVV10 left them after a search in PBEsol, and corrected for its size", "program": "VASP 6.6.1, with our DFT code for the band gap and the permittivities, and pydefect 0.10.1 for the correction", "known_error": "Only two deep acceptors' levels were checked, which were 0.06 and 0.13 eV deeper than measured."}, "notes": ["Charges from +3 to −1 were calculated, in a supercell of 48 atoms whose images lie 9.9 Å apart. There, at one mean-value k-point, away from Γ, VASP relaxed 17 defect structures with PBEsol, and then, with r²SCAN+rVV10, the best at each charge that the defect held. A relaxation stops, often at its first step in the second functional, once it is predicted to gain under 4 meV more in the first or 8 meV in the second, and that gain is counted. One that runs out of steps may have up to 50 meV left. The size correction (after Kumagai and Oba) uses a static permittivity of 13.9 to 15.2 by axis. Of two sites it is on the one that is lowest at a charge of −1, by 0.04 eV in PBEsol. Its other charges were started only there, and on another site its levels may differ.", "Only the nearest neighbours are listed, so longer bonds may be left out.", "The remaining notes are on the crystal's structure and ground state.", "Without spin–orbit coupling, a narrow gap in r²SCAN+rVV10 of a compound of Sb, Te, Hg or Tl can be too wide as well as too narrow."], "caution": "Some of these results are doubtful; see the notes after them.", "values": {"host_band_gap_eV": 1.07, "stable_charges": null, "transition_levels": [{"charges": "+2/-1", "above_valence_band_eV": null, "below_conduction_band_eV": null}]}, "structure": {"cell": {"a": 7.162, "b": 8.323, "c": 6.83}, "sites": [["Hg", "4a", 0.0875, 0.1241, 0], ["Zn", "4a", 0.0788, 0.6255, 0.0027], ["Se", "4a", 0.0678, 0.6113, 0.6452], ["Se", "4a", 0.0963, 0.1387, 0.6113]], "relaxed_in": "r²SCAN+rVV10", "starting_structure": "a calculated one from the Alexandria database"}, "ground_state": {"method": "r²SCAN+rVV10", "program": "our DFT code", "energy_above_hull_meV_per_atom": 20, "magnetic_order": "none"}, "notes_on_the_results": {"notes": ["VASP then ran HSE06 on three of the defect's structures and on the perfect cell, with the atoms held. Those are the states that were stable in r²SCAN or might become so, and the hybrid hasn't tested any other charge. The valence-band top is the perfect cell's highest level, moved by r²SCAN's step from its k-point to the true top, and the gap of 1.1 eV is HSE06's by our DFT code. These values leave out spin–orbit coupling, which narrows the ground state's gap by 0.10 eV.", "As the Fermi level rises through the gap, the defect's charge seems to go from +2 to −1. (+2/−1) isn't settled: at a charge of +1, a further electron may well be held like the one before it, but this method can't show by how much. The charge of −1 may not be stable at all, since the state at a charge of +1 may lie lower.", "Counting from the valence-band top, the study from r²SCAN+rVV10's energies, in the same gap, has (0/−1) shallow, about 0.047 eV from the valence-band top by a hydrogen-like model.", "At a charge of −1, it has 2 Zn at 1.95 Å and 2 Hg at 2.21 Å, where Se had 2 Zn at 2.44 Å and 2 Hg at 2.66 Å. At a charge of +2, with one unpaired electron and 75% of the atoms' spin on one N, it has 1 Se at 1.84 Å, 1 Zn at 1.92 Å and 1 Hg at 2.24 Å, where Se had 2 Zn at 2.44 Å and 2 Hg at 2.66 Å (of which 1 Hg is now 4.47 Å away and 1 Zn is now 4.46 Å away), and lies 1.8 Å off the site.", "These further numbers aren't settled. By HSE06's own states, at +2, 0 and −1, (+2/−1) lies 0.08 eV above the valence-band top.", "Another form of this crystal is 3 meV per atom lower, so this one may be unstable to a distortion that this supercell can't hold."]}, "run_times": {"this_property": ["Our DFT code, r²SCAN single point, 2 runs (16 atoms): 31 s (36 k-points) and 46 s (96 k-points) on 4 vCPUs (AMD EPYC).", "Our DFT code, r²SCAN single point with band energies (16 atoms, 72 k-points, bands at 93 k-points): 37 s on 16 vCPUs (AMD EPYC).", "Our DFT code, r²SCAN single point with band energies, 2 runs (16 atoms, bands at 4 k-points): 30 s (54 k-points) and 61 s (72 k-points) on 4 vCPUs (AMD EPYC).", "Our DFT code, HSE06 single point (16 atoms, 54 k-points): 2.6 min on 32 vCPUs (AMD EPYC).", "Our DFT code, r²SCAN DFPT Γ-point phonons, permittivity and Born charges with their ground state (16 atoms, 96 k-points, further k-points of its own for the field's response): 5.2 min on 16 vCPUs (AMD EPYC).", "pydefect, finite-size charge corrections, 21 runs: 2 to 3 s each on 4 vCPUs (AMD EPYC), summing to 44 s.", "Its runs, timed or not, include those on the perfect crystal, and the semilocal search for the defect's structures."]}}